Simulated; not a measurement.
{"material": "amorphous Zn₅₇Mg₁₇Ga₁₆In₁₀ oxide", "family": "amorphous oxide semiconductors", "design": {"base": "Zn", "second": "Mg", "second_percent": 17, "third": "Ga", "third_percent": 16, "fourth": "In", "fourth_percent": 10}, "nominal_atomic_percent": {"Ga": 7.51, "In": 4.69, "Mg": 7.98, "O": 53.05, "Zn": 26.76}, "method": "One cell of this glass, which learned potentials quenched from the melt and DFT then relaxed. One cell's values scatter about the glass's. Springs kept the hot anions from pairing. So fast a quench leaves more disorder than a real glass has, and the composition may really crystallise or unmix. VASP then calculated the cells in r²SCAN+rVV10 at one k-point, without spin. A cell counts as relaxed if no force is over 0.15 eV/Å. A learned potential proposes how the ions follow a strain or a field, and directions in which it slides are pinned. That can leave one cell's modulus a fifth too high. The moduli are Voigt's averages, an upper bound. Neighbours are counted within 1.32 times the cation's usual distance to its three nearest anions, and their means are over the cations. The mean bond length averages each kind of bond's median. The formation energy is from the elements' crystals and molecules, whose runs had their own cutoff and k-meshes, with no correction. The electrons' responses are plain r²SCAN's. The spectrum is of independent electrons on a finer mesh, with the empty bands raised by HSE06's shift. Tauc's line is fitted where α is 30,000 to 200,000 per cm, and no gap is given where it ends well below the cells' lowest transitions. The index is at 633 nm, from ε∞ in a finite field, with that spectrum's dispersion.", "check_against_measurements": {"summary": "Against measurements on dense films and bulk glasses of oxides and oxynitrides, this method's mean error, and its root-mean-square error in a change, were: density 1% low and 5% (45 cases); Young's modulus 18% low and 21% (29 cases); index 1% high and 3% (34 cases); dielectric constant κ 3% low and 37% (76 cases); Tauc gap 13% low and 23% (31 cases, and 1 with no value). Over amorphous materials of all sorts, they were 1% high and 2% for 50 bond lengths, and 1% high and 13% for 53 coordination numbers. No formation energy or thermal conductivity was compared.", "properties": {"density": {"bar": "met", "least_change_taken_as_resolved": "12%"}, "Young's modulus": {"bar": "missed, with an error in a change of 21% (23% among films), against a bar of 11% and 64% for predicting no change", "least_change_taken_as_resolved": "26%"}, "refractive index": {"bar": "missed, with an error in a change of 4.1% among films, against a bar of 3.5% and 19% for predicting no change", "least_change_taken_as_resolved": "7%"}, "dielectric constant κ": {"bar": "missed, with an error in a change of 37% (45% among films), against a bar of 15% and 90% for predicting no change", "least_change_taken_as_resolved": "57%"}, "mean bond length": {"bar": "missed, with an error in a change of 2.7% among films, against a bar of 2% and 22% for predicting no change", "least_change_taken_as_resolved": "4%"}, "mean coordination number": {"bar": "missed, with an error in a change of 13% (15% among films), against a bar of 10% and 69% for predicting no change", "least_change_taken_as_resolved": "17%"}}}, "atoms_in_the_cell": {"Ga": 7, "In": 5, "Mg": 8, "O": 52, "Zn": 26}, "density_g_per_cm3": 5.281, "youngs_modulus_gpa": 103.988, "mean_coordination": 4.413, "mean_bond_length_angstrom": 2.001, "formation_energy_ev_per_atom": -1.869, "bulk_modulus_gpa": 109.528, "shear_modulus_gpa": 38.751, "failures": [], "structure_from_the_learned_potential": {"cubic_cell_side_angstrom": 10.656, "positions_angstrom": {"Ga": [[6.659, 0.542, 9.074], [0.795, 6.516, 1.501], [5.013, 5.807, 7.656], [2.282, 3.514, 4.046], [8.994, 0.491, 0.28], [1.451, 1.962, 7.621], [6.028, 6.632, 10.54]], "In": [[9.841, 1.269, 5.191], [9.177, 4.938, 0.418], [1.013, 2.631, 0.89], [8.03, 9.326, 4.4], [9.045, 9.319, 7.477]], "Mg": [[8.103, 2.42, 2.193], [8.688, 8.364, 10.398], [9.523, 2.475, 8.928], [7.375, 6.132, 2.796], [3.752, 6.341, 2.142], [1.047, 10.311, 9.897], [4.337, 3.123, 6.633], [5.623, 1.353, 1.299]], "O": [[0.55, 1.454, 9.158], [5.866, 10.377, 7.619], [7.474, 2.245, 9.004], [8.796, 7.987, 5.807], [9.4, 2.44, 6.935], [8.31, 0.04, 6.084], [3.765, 5.2, 6.361], [8.967, 5.982, 4.046], [3.225, 2.409, 5.173], [1.695, 6.429, 8.47], [1.277, 3.805, 7.343], [2.446, 6.938, 0.887], [5.957, 7.03, 6.647], [7.313, 5.411, 9.916], [2.031, 0.62, 0.807], [5.095, 3.109, 0.393], [2.62, 9.988, 3.904], [3.535, 4.646, 3.192], [5.081, 0.638, 10.048], [3.422, 9.64, 6.605], [5.965, 9.684, 4.829], [0.355, 9.207, 8.284], [4.651, 6.584, 9.299], [0.863, 4.565, 4.795], [9.904, 4.438, 9.23], [7.493, 0.587, 1.309], [6.142, 2.463, 5.916], [0.549, 7.65, 2.97], [3.326, 1.834, 8.011], [8.036, 4.424, 1.962], [5.562, 4.088, 7.986], [9.567, 2.226, 0.596], [3.914, 7.46, 3.758], [2.289, 3.689, 10.382], [2.86, 9.364, 9.562], [6.353, 5.299, 4.322], [8.892, 7.563, 8.622], [8.305, 10.335, 9.339], [7.942, 8.277, 2.579], [5.599, 6.029, 1.583], [6.772, 8.271, 10.654], [4.906, 10.167, 1.906], [1.32, 2.32, 2.963], [0.292, 4.723, 1.726], [1.287, 7.417, 5.759], [8.883, 2.758, 4.02], [10.109, 9.712, 0.517], [6.167, 2.516, 2.798], [9.734, 10.414, 3.675], [0.999, 0.8, 6.223], [8.421, 4.895, 6.688], [10.078, 6.935, 0.29]], "Zn": [[2.796, 0.554, 5.436], [3.946, 10.581, 8.325], [9.998, 9.047, 2.348], [6.66, 9.37, 1.552], [7.48, 3.167, 7.128], [1.86, 0.498, 2.696], [1.872, 5.615, 6.456], [4.512, 9.344, 3.594], [1.253, 4.622, 9.121], [7.578, 6.29, 5.606], [6.387, 0.619, 5.93], [1.709, 8.897, 6.997], [6.343, 3.702, 9.742], [8.468, 5.733, 8.356], [10.292, 7.046, 4.808], [10.216, 4.081, 6.29], [3.753, 2.594, 9.776], [6.876, 3.396, 4.369], [9.891, 4.392, 3.443], [2.111, 8.094, 4.109], [5.199, 4.051, 2.124], [5.215, 8.764, 6.494], [0.124, 7.318, 9.011], [3.696, 10.136, 0.441], [2.932, 7.384, 9.711], [4.545, 5.818, 4.682]]}}, "structure_relaxed_by_dft": {"cubic_cell_side_angstrom": 10.601, "positions_angstrom": {"Ga": [[6.616, 0.546, 9.043], [0.824, 6.442, 1.47], [5.011, 5.781, 7.619], [2.23, 3.524, 4.041], [8.95, 0.479, 0.292], [1.482, 1.916, 7.576], [5.988, 6.607, 10.48]], "In": [[9.877, 1.299, 5.13], [9.151, 4.88, 0.399], [1.035, 2.562, 0.983], [8.053, 9.302, 4.32], [8.951, 9.292, 7.413]], "Mg": [[8.036, 2.412, 2.169], [8.645, 8.306, 10.3], [9.509, 2.439, 8.888], [7.325, 6.082, 2.76], [3.74, 6.352, 2.14], [1.002, 10.239, 9.861], [4.316, 3.127, 6.626], [5.566, 1.334, 1.328]], "O": [[0.574, 1.423, 9.113], [5.903, 10.3, 7.563], [7.469, 2.239, 8.971], [8.766, 7.966, 5.74], [9.413, 2.404, 6.895], [8.319, 0.068, 5.928], [3.75, 5.184, 6.34], [8.914, 5.966, 3.977], [3.224, 2.447, 5.152], [1.687, 6.347, 8.456], [1.324, 3.761, 7.303], [2.459, 6.93, 0.86], [5.973, 6.998, 6.616], [7.293, 5.397, 9.872], [1.834, 0.525, 0.956], [5.089, 3.093, 0.422], [2.568, 9.952, 3.84], [3.471, 4.645, 3.151], [5.024, 0.647, 10.006], [3.449, 9.634, 6.537], [5.98, 9.637, 4.757], [0.316, 9.197, 8.229], [4.616, 6.578, 9.238], [0.841, 4.627, 4.799], [9.86, 4.396, 9.148], [7.449, 0.582, 1.332], [6.106, 2.456, 5.916], [0.581, 7.545, 2.963], [3.352, 1.813, 7.957], [7.977, 4.386, 1.927], [5.54, 4.059, 7.98], [9.527, 2.217, 0.597], [3.911, 7.437, 3.76], [2.296, 3.604, 10.384], [2.817, 9.364, 9.54], [6.314, 5.262, 4.286], [8.838, 7.522, 8.534], [8.272, 10.293, 9.277], [7.923, 8.251, 2.533], [5.577, 6.024, 1.591], [6.741, 8.248, 10.561], [4.863, 10.113, 1.891], [1.163, 2.29, 3.092], [0.304, 4.654, 1.709], [1.265, 7.459, 5.778], [8.821, 2.714, 3.988], [10.031, 9.61, 0.495], [6.117, 2.48, 2.819], [9.964, 10.356, 3.564], [1.054, 0.686, 6.189], [8.388, 4.857, 6.621], [10.026, 6.884, 0.279]], "Zn": [[2.881, 0.594, 5.304], [3.95, 10.495, 8.298], [9.92, 8.825, 2.262], [6.588, 9.324, 1.514], [7.468, 3.134, 7.105], [1.245, 0.301, 2.833], [1.879, 5.672, 6.486], [4.455, 9.342, 3.59], [1.279, 4.541, 9.107], [7.559, 6.271, 5.542], [6.357, 0.621, 5.86], [1.604, 9.127, 6.824], [6.344, 3.682, 9.731], [8.418, 5.695, 8.291], [10.276, 6.957, 4.79], [10.2, 4.088, 6.306], [3.775, 2.572, 9.717], [6.851, 3.375, 4.37], [9.831, 4.349, 3.428], [2.109, 8.068, 4.118], [5.151, 4.031, 2.147], [5.209, 8.715, 6.432], [0.137, 7.305, 8.89], [3.528, 10.144, 0.55], [2.908, 7.402, 9.62], [4.519, 5.795, 4.666]]}}, "run_times": ["melt and quench on the learned potential PET-MAD-S 1.6 (with VASP's single points, to correct its pressure), 6 runs (98 to 100 atoms): 1,954 to 6,378 s each on 16 vCPUs (AMD EPYC, Intel Xeon).", "r²SCAN+rVV10 relaxation in VASP, 6 runs (98 to 100 atoms): 787 to 2,716 s each on 16 vCPUs (AMD EPYC, Intel Xeon).", "r²SCAN response to a field in VASP, 4 runs (98 to 100 atoms): 1,477 to 3,785 s each on 16 vCPUs (AMD EPYC, Intel Xeon).", "r²SCAN+rVV10 force constants in VASP, 4 runs (98 to 100 atoms): 1,055 to 1,865 s each on 16 vCPUs (AMD EPYC, Intel Xeon).", "r²SCAN+rVV10 elastic constants in VASP, 6 runs (98 to 100 atoms): 1,477 to 5,336 s each on 16 vCPUs (AMD EPYC, Intel Xeon).", "HSE06 levels in VASP, 4 runs (98 to 100 atoms): 211 to 445 s each on 16 vCPUs (AMD EPYC, Intel Xeon).", "r²SCAN optical spectrum in VASP, 4 runs (98 to 100 atoms): 1,520 to 2,446 s each on 16 vCPUs (AMD EPYC, Intel Xeon)."]}